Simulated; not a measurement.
{"material": "amorphous SiO₂/largely crystalline HfO₂ with an oxide layer of 75% La and 25% Nb", "family": "dipole layers between amorphous silica and largely crystalline hafnia", "design": {"dopant": "Nb", "codopant": "La", "share": 75}, "added_cations_1e14_per_cm2": {"La": 5.44, "Nb": 1.81}, "method": "Learned potentials made this structure. NEP89 quenched the two films, and PET-MAD relaxed them, and then, with every mass set to 25 u, melted the middle of the stack at 5000 K, held it at 3200 K for 4.5 ps, cooled it to 1400 K in 9 ps and then to 100 K, and relaxed it. r²SCAN at 500 eV (PAW, Γ point, dipole correction) then relaxed it for up to 12 steps, towards 0.12 eV/Å. Atoms tagged 0 stayed where the potentials put them, and those tagged 2 moved as one body. The undoped stacks' and crystalline oxides' values were calculated beforehand in the DFT code, with the same PAW files. A threshold shift is the vacuum step of a blank, which is the same stack with a layer of HfO₂, less this stack's.", "check_against_measurements": "This method missed its check: for six elements, differences between mean shifts were 0.32 V off, where 0.25 was allowed and predicting no change gives 0.44. That supports a large change's direction, and not its size. The other quantities are unchecked. No measured shift was compared for Nb.", "limits": "There is no silicon channel, gate metal or fixed charge, and the layer was put at the interface by hand. The potentials have no explicit long-range electrostatics. PET-MAD's energies favour large dipoles more than r²SCAN's do, so it probably exaggerates differences between layers. The slab's free faces can set its gap. The melt's height is fixed by an assumed volume for each oxide, which the added thickness mostly repeats.", "note": "This is one small glass. Its step scatters from glass to glass by 0.6 to 1.2 V, depending on the layer, so only the mean of many is a prediction. A state's shares are as the DFT code divides it among the atoms, and another division would give other shares.", "zero_of_the_shifts": "The blank only adds HfO₂ to HfO₂, which should shift nothing, yet its vacuum step lies 0.26 ± 0.05 V from that of the stack with no layer, for an unknown cause. So the zero of these shifts is unsure by about that much, and those from the blank were mostly more negative than the measured ones.", "threshold_shift_of_all_cells_V": {"mean": -0.548, "standard_error": 0.065, "cells": 128, "mean_from_the_stack_with_no_layer": -0.283}, "r2SCAN": {"vacuum_step_hafnia_less_silica_eV": -1.567, "slab_gap_eV": 3.868, "highest_filled_state_shares": {"O": 0.94, "Si": 0.0, "Hf": 0.05, "La": 0.01, "Nb": 0.0}, "lowest_empty_state_shares": {"O": 0.33, "Si": 0.0, "Hf": 0.05, "La": 0.04, "Nb": 0.57}, "threshold_shift_V": 0.551, "largest_force_left_eV_per_angstrom": 0.107, "dopants": {"La": {"effective_coordination_number": 5.41, "oxygen_bond_angstrom": 2.431, "share_of_its_oxygens_on_Si": 0.41, "share_of_its_oxygens_on_Hf": 0.55}, "Nb": {"effective_coordination_number": 4.26, "oxygen_bond_angstrom": 1.883, "share_of_its_oxygens_on_Si": 0.0, "share_of_its_oxygens_on_Hf": 0.5}}, "Si_O_Si_bridges": 41, "oxygens_on_one_Si": 14, "O_O_bonds": 0}, "structure_from_the_learned_potentials": {"cell_angstrom": [10.5, 10.5, 30.0], "elements": "O Si O O O Si Si Si Si O O Si O O O O Si O O O O O O Si O Si O O O O O Si O O O O Si O O Si O O Si O Si Si O O O Si Si Si Si O Si Si O Si O O O Si Si O O O O O O O O O O Hf O O O Hf Hf Hf O O O Hf O O O O Hf Hf Hf Hf O Hf Hf O O O O O Hf Hf O O O Hf Hf Hf O O O O O O O Hf O O O O O O O Hf O O Hf Hf Hf O O Hf O O O O Hf O O O O O O Hf La O O La La La O O O O La O O O Nb O O La O Nb O O", "tags": "1001110111111100000110001101011101111010101110000101000111010000011100012222111221212111111121221122212122212222111211122112121221112211221122121111111111111111111111", "positions_angstrom": [[8.356, 9.654, 15.024], [4.524, 10.298, 6.005], [1.972, 4.996, 6.551], [3.228, 0.065, 9.88], [3.857, 5.541, 10.945], [0.876, 2.828, 11.38], [3.104, 3.962, 7.122], [8.041, 6.176, 11.256], [5.935, 8.318, 11.068], [0.583, 8.32, 10.789], [8.338, 6.137, 12.835], [1.384, 8.368, 12.2], [1.745, 1.466, 11.606], [7.523, 2.319, 9.909], [4.598, 0.019, 7.643], [3.506, 0.895, 5.342], [0.924, 6.164, 7.017], [7.426, 4.479, 6.399], [9.435, 8.549, 8.715], [2.137, 6.933, 12.344], [2.851, 8.365, 15.16], [1.912, 10.171, 6.947], [0.801, 6.593, 8.586], [9.848, 1.529, 6.35], [6.821, 7.032, 10.651], [4.693, 2.548, 12.185], [3.828, 8.836, 5.781], [8.485, 1.431, 12.292], [4.62, 3.964, 6.454], [10.086, 2.431, 10.472], [4.428, 3.054, 10.623], [10.326, 7.488, 9.584], [3.237, 8.404, 8.3], [0.348, 3.516, 12.748], [3.559, 3.255, 13.049], [4.055, 5.919, 13.649], [2.936, 0.4, 11.432], [7.57, 10.186, 7.599], [4.333, 0.909, 12.127], [2.565, 8.672, 6.826], [0.593, 8.586, 13.632], [9.697, 3.078, 6.756], [8.733, 1.549, 10.715], [4.621, 7.825, 11.899], [3.714, 6.539, 12.18], [2.15, 1.126, 6.225], [9.974, 0.565, 7.663], [9.91, 5.659, 6.633], [6.497, 2.114, 6.986], [3.367, 4.212, 10.167], [7.138, 0.727, 6.415], [1.249, 8.586, 15.163], [8.919, 4.444, 7.104], [8.658, 4.427, 8.723], [4.135, 9.626, 8.928], [7.382, 3.884, 9.556], [5.403, 9.047, 9.722], [9.907, 3.045, 16.54], [6.092, 4.233, 8.601], [2.458, 9.558, 12.173], [2.488, 2.455, 7.121], [8.942, 10.105, 8.481], [6.124, 3.7, 7.057], [1.508, 7.546, 6.343], [8.492, 1.073, 5.57], [7.53, 4.623, 10.999], [8.814, 0.115, 9.997], [9.365, 6.475, 10.391], [3.309, 4.565, 8.587], [6.03, 0.002, 5.469], [0.724, 1.404, 5.493], [1.84, 3.85, 10.572], [3.519, 2.712, 22.84], [5.269, 3.829, 23.121], [0.022, 5.239, 22.639], [5.262, 5.2, 24.59], [4.768, 6.395, 20.269], [8.347, 2.831, 19.539], [6.893, 5.723, 20.598], [7.022, 1.246, 24.23], [7.019, 10.489, 22.649], [7.533, 4.789, 15.336], [1.768, 10.449, 24.602], [4.293, 6.993, 15.321], [7.016, 7.963, 22.832], [5.095, 9.365, 20.853], [1.811, 9.157, 21.043], [8.557, 2.88, 17.473], [8.78, 7.656, 18.812], [1.062, 5.909, 17.195], [0.259, 5.562, 20.424], [3.425, 7.999, 20.386], [3.507, 5.24, 22.639], [1.294, 2.84, 19.151], [8.772, 3.827, 23.124], [8.766, 5.202, 24.591], [0.168, 9.616, 18.589], [6.881, 1.268, 19.85], [8.774, 10.45, 24.601], [5.269, 10.45, 24.604], [5.266, 9.08, 23.131], [3.459, 4.817, 20.366], [3.516, 10.488, 22.647], [3.907, 0.621, 17.867], [0.021, 2.712, 22.842], [3.512, 6.491, 24.225], [1.769, 3.83, 23.128], [0.213, 10.346, 20.473], [0.021, 10.49, 22.643], [0.015, 7.964, 22.835], [5.273, 2.392, 24.65], [1.761, 7.643, 24.654], [8.448, 3.979, 21.103], [3.06, 2.674, 15.858], [6.968, 7.652, 19.819], [3.52, 1.243, 24.23], [6.16, 2.635, 12.827], [0.178, 6.871, 18.786], [2.142, 6.476, 20.711], [1.772, 2.392, 24.658], [5.267, 7.64, 24.652], [8.106, 6.558, 17.312], [9.968, 1.655, 19.967], [7.014, 6.493, 24.22], [0.576, 2.162, 17.335], [7.012, 5.238, 22.635], [2.095, 10.096, 17.888], [8.767, 9.08, 23.127], [0.021, 1.241, 24.231], [7.939, 9.519, 18.377], [5.948, 7.915, 14.844], [7.067, 9.742, 20.198], [7.023, 2.714, 22.837], [8.762, 7.642, 24.651], [7.127, 4.586, 18.982], [1.631, 3.874, 21.032], [1.765, 9.08, 23.128], [3.514, 7.963, 22.84], [8.912, 9.343, 20.916], [5.22, 3.888, 21.03], [1.766, 5.2, 24.601], [8.77, 2.393, 24.657], [8.899, 6.415, 20.507], [0.015, 6.494, 24.224], [6.725, 0.226, 13.56], [5.395, 0.954, 15.369], [5.755, 3.244, 17.141], [8.121, 7.362, 14.872], [8.384, 3.576, 13.363], [2.119, 4.175, 14.321], [1.105, 9.976, 16.055], [0.042, 4.506, 16.191], [10.153, 4.098, 19.155], [2.011, 4.889, 18.685], [9.256, 0.179, 16.696], [2.647, 5.802, 16.044], [0.363, 7.479, 15.978], [1.904, 0.847, 19.567], [4.52, 1.922, 16.593], [3.4, 2.994, 19.318], [9.464, 2.273, 15.194], [4.419, 1.43, 20.487], [2.982, 8.488, 18.522], [6.789, 4.898, 17.021], [6.83, 9.236, 11.988], [5.349, 5.978, 16.801]]}, "structure_after_r2SCAN": {"cell_angstrom": [10.5, 10.5, 30.0], "elements": "O Si O O O Si Si Si Si O O Si O O O O Si O O O O O O Si O Si O O O O O Si O O O O Si O O Si O O Si O Si Si O O O Si Si Si Si O Si Si O Si O O O Si Si O O O O O O O O O O Hf O O O Hf Hf Hf O O O Hf O O O O Hf Hf Hf Hf O Hf Hf O O O O O Hf Hf O O O Hf Hf Hf O O O O O O O Hf O O O O O O O Hf O O Hf Hf Hf O O Hf O O O O Hf O O O O O O Hf La O O La La La O O O O La O O O Nb O O La O Nb O O", "tags": "1001110111111100000110001101011101111010101110000101000111010000011100012222111221212111111121221122212122212222111211122112121221112211221122121111111111111111111111", "positions_angstrom": [[7.995, 9.844, 14.918], [4.524, 10.298, 6.005], [1.972, 4.996, 6.551], [3.196, 0.086, 9.847], [3.578, 5.562, 10.983], [0.739, 2.84, 11.355], [3.104, 3.962, 7.122], [7.988, 6.215, 11.164], [5.876, 8.279, 11.084], [0.564, 8.377, 10.729], [8.21, 6.214, 12.753], [1.266, 8.486, 12.18], [1.613, 1.472, 11.536], [7.424, 2.305, 9.872], [4.598, 0.019, 7.643], [3.506, 0.895, 5.342], [0.924, 6.164, 7.017], [7.426, 4.479, 6.399], [9.435, 8.549, 8.715], [1.969, 7.042, 12.437], [2.467, 8.659, 15.164], [1.912, 10.171, 6.947], [0.801, 6.593, 8.586], [9.848, 1.529, 6.35], [6.766, 7.046, 10.527], [4.477, 2.666, 12.196], [3.828, 8.836, 5.781], [8.224, 1.453, 12.279], [4.62, 3.964, 6.454], [9.929, 2.422, 10.498], [4.282, 3.112, 10.624], [10.325, 7.496, 9.566], [3.237, 8.404, 8.3], [0.22, 3.547, 12.719], [3.317, 3.375, 13.01], [3.87, 6.031, 13.693], [2.832, 0.443, 11.377], [7.57, 10.186, 7.599], [4.176, 1.01, 12.139], [2.565, 8.672, 6.826], [0.361, 8.859, 13.499], [9.697, 3.078, 6.756], [8.592, 1.526, 10.727], [4.506, 7.779, 11.802], [3.524, 6.582, 12.2], [2.15, 1.126, 6.225], [9.974, 0.565, 7.663], [9.91, 5.659, 6.633], [6.497, 2.114, 6.986], [3.197, 4.236, 10.157], [7.138, 0.727, 6.415], [0.875, 8.916, 15.077], [8.919, 4.444, 7.104], [8.658, 4.427, 8.723], [4.135, 9.626, 8.928], [7.372, 3.87, 9.527], [5.404, 9.143, 9.792], [9.388, 3.408, 16.458], [6.092, 4.233, 8.601], [2.423, 9.596, 12.144], [2.488, 2.455, 7.121], [8.942, 10.105, 8.481], [6.124, 3.7, 7.057], [1.508, 7.546, 6.343], [8.492, 1.073, 5.57], [7.489, 4.648, 10.949], [8.747, 0.099, 10.001], [9.352, 6.492, 10.369], [3.309, 4.565, 8.587], [6.03, 0.002, 5.469], [0.724, 1.404, 5.493], [1.661, 3.832, 10.46], [2.874, 3.135, 22.737], [4.624, 4.251, 23.019], [-0.623, 5.662, 22.537], [4.617, 5.622, 24.488], [4.144, 6.795, 20.17], [7.745, 3.214, 19.426], [6.242, 6.059, 20.472], [6.377, 1.668, 24.128], [6.374, 10.912, 22.546], [7.065, 5.029, 15.152], [1.123, 10.872, 24.5], [3.895, 7.258, 15.285], [6.371, 8.386, 22.729], [4.483, 9.739, 20.75], [1.177, 9.545, 20.948], [8.004, 3.398, 17.342], [8.155, 7.922, 18.629], [0.55, 6.262, 17.042], [-0.352, 5.964, 20.303], [2.809, 8.391, 20.308], [2.862, 5.662, 22.537], [0.703, 3.208, 19.112], [8.127, 4.25, 23.021], [8.12, 5.625, 24.488], [-0.357, 10.022, 18.463], [6.302, 1.613, 19.682], [8.129, 10.873, 24.498], [4.624, 10.873, 24.501], [4.621, 9.503, 23.028], [2.84, 5.217, 20.264], [2.871, 10.911, 22.544], [3.48, 0.904, 17.933], [-0.624, 3.135, 22.739], [2.867, 6.913, 24.122], [1.124, 4.253, 23.025], [-0.408, 10.721, 20.352], [-0.624, 10.913, 22.54], [-0.63, 8.387, 22.732], [4.628, 2.815, 24.548], [1.116, 8.066, 24.552], [7.771, 4.334, 21.001], [2.661, 2.606, 15.727], [6.348, 7.991, 19.649], [2.875, 1.666, 24.128], [5.933, 2.764, 12.858], [-0.425, 7.214, 18.63], [1.523, 6.868, 20.599], [1.127, 2.815, 24.555], [4.622, 8.063, 24.55], [7.601, 6.802, 17.116], [9.365, 2.029, 19.86], [6.369, 6.916, 24.117], [0.023, 2.538, 17.28], [6.367, 5.661, 22.533], [1.578, 10.49, 17.817], [8.122, 9.503, 23.024], [-0.624, 1.664, 24.128], [7.403, 9.819, 18.218], [5.504, 8.222, 14.782], [6.465, 10.062, 20.0], [6.378, 3.136, 22.734], [8.117, 8.065, 24.549], [6.524, 4.929, 18.859], [1.01, 4.285, 20.944], [1.12, 9.503, 23.025], [2.87, 8.386, 22.738], [8.274, 9.753, 20.812], [4.628, 4.325, 20.931], [1.121, 5.623, 24.499], [8.125, 2.816, 24.555], [8.269, 6.76, 20.358], [-0.63, 6.917, 24.122], [6.357, 0.313, 13.485], [5.174, 1.004, 15.446], [5.256, 3.494, 16.974], [7.673, 7.58, 14.628], [8.109, 3.708, 13.284], [1.852, 4.29, 14.32], [0.683, 10.32, 15.938], [-0.437, 4.828, 16.029], [9.553, 4.463, 19.104], [1.409, 5.253, 18.585], [8.792, 0.455, 16.576], [2.163, 6.075, 15.94], [-0.091, 7.843, 15.848], [1.331, 1.227, 19.502], [4.171, 2.03, 16.533], [2.794, 3.375, 19.268], [8.974, 2.529, 15.166], [3.853, 1.802, 20.393], [2.372, 8.844, 18.439], [6.346, 5.127, 16.85], [6.761, 9.017, 12.184], [4.888, 6.226, 16.734]]}, "run_times": ["melt and quench of 2 cells with the learned potential PET-MAD, 64 runs (166 atoms): 2,450 to 6,468 s each on 4 vCPUs (AMD EPYC, Intel Xeon).", "r²SCAN relaxation, 128 runs (166 atoms): 124 to 1,191 s each on 16 vCPUs (AMD EPYC, Intel Xeon).", "HSE06 single point, 4 runs (166 atoms): 526 to 824 s each on 16 vCPUs (AMD EPYC, Intel Xeon)."]}